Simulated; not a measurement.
{"material": "amorphous SiO₂/largely crystalline HfO₂ with an oxide layer of 75% Gd and 25% Th", "family": "dipole layers between amorphous silica and largely crystalline hafnia", "design": {"dopant": "Gd", "codopant": "Th", "share": 25}, "added_cations_1e14_per_cm2": {"Gd": 5.44, "Th": 1.81}, "method": "Learned potentials made this structure. NEP89 quenched the two films, and PET-MAD relaxed them, and then, with every mass set to 25 u, melted the middle of the stack at 5000 K, held it at 3200 K for 4.5 ps, cooled it to 1400 K in 9 ps and then to 100 K, and relaxed it. r²SCAN in VASP at 420 eV (PAW, Γ point, dipole correction) then relaxed it for up to 12 steps, towards 0.12 eV/Å. Atoms tagged 0 stayed where the potentials put them, and those tagged 2 moved as one body. A threshold shift is the vacuum step of a blank, which is the same stack with a layer of HfO₂, less this stack's. The learned potential is poor for open 4f shells, so it melted Y in place of Gd, and only the DFT relaxation tells the two apart. There Gd is trivalent, with its 4f electrons held in the core, so their levels are left out of the gap. Our DFT code has no PAW file of Eu, Gd or Yb with 4f in the core, so VASP calculated these cells. The undoped ones are our DFT code's.", "check_against_measurements": "This method missed its check: for six elements, differences between mean shifts were 0.32 V off, where 0.25 was allowed and predicting no change gives 0.44. That supports a large change's direction, and not its size. The other quantities are unchecked. Measured with Gd alone, in other stacks: about −0.35 V from a cap of unknown dose, though +0.11 V without the gate's silicon overlayer (Caraveo-Frescas et al., Applied Physics Letters, 2012). No measured shift was compared for Th.", "limits": "There is no silicon channel, gate metal or fixed charge, and the layer was put at the interface by hand. The potentials have no explicit long-range electrostatics. PET-MAD's energies favour large dipoles more than r²SCAN's do, so it probably exaggerates differences between layers. The slab's free faces can set its gap. The melt's height is fixed by an assumed volume for each oxide, which the added thickness mostly repeats.", "note": "This is one small glass. Its step scatters from glass to glass by 0.6 to 1.2 V, depending on the layer, so only the mean of many is a prediction. A state's shares are of its weight inside VASP's PAW spheres, and another division would give other shares.", "zero_of_the_shifts": "The blank only adds HfO₂ to HfO₂, which should shift nothing, yet its vacuum step lies 0.26 ± 0.05 V from that of the stack with no layer, for an unknown cause. So the zero of these shifts is unsure by about that much, and those from the blank were mostly more negative than the measured ones.", "threshold_shift_of_all_cells_V": {"mean": -0.355, "standard_error": 0.073, "cells": 128, "mean_from_the_stack_with_no_layer": -0.09}, "r2SCAN": {"vacuum_step_hafnia_less_silica_eV": 0.912, "slab_gap_eV": 2.839, "highest_filled_state_shares": {"O": 0.95, "Si": 0.0, "Hf": 0.05, "Gd": 0.0, "Th": 0.0}, "lowest_empty_state_shares": {"O": 0.52, "Si": 0.45, "Hf": 0.0, "Gd": 0.03, "Th": 0.0}, "threshold_shift_V": -1.938, "largest_force_left_eV_per_angstrom": 0.335, "dopants": {"Gd": {"effective_coordination_number": 5.24, "oxygen_bond_angstrom": 2.276, "share_of_its_oxygens_on_Si": 0.54, "share_of_its_oxygens_on_Hf": 0.54}, "Th": {"effective_coordination_number": 4.68, "oxygen_bond_angstrom": 2.315, "share_of_its_oxygens_on_Si": 0.0, "share_of_its_oxygens_on_Hf": 1.0}}, "Si_O_Si_bridges": 42, "oxygens_on_one_Si": 12, "O_O_bonds": 0}, "structure_from_the_learned_potentials": {"cell_angstrom": [10.5, 10.5, 29.0], "elements": "O Si O Si O O O O O O Si O Si O O O O Si O Si O O O Si O O Si O O O O Si Si Si O O Si O Si O O O O O O O Si Si Si O Si O Si Si O Si O O O O Si O Si Si O O O O O O Si O O Hf O O O O O O O Hf O O Hf O O Hf Hf Hf Hf O O O O O Hf O O O O O Hf O Hf Hf Hf O Hf O Hf Hf O O O Hf O Hf Hf O O O O Hf O O O O O O Hf O O Hf O O Hf O O Hf Hf O O O Gd O O O Gd O O Gd O Gd O Th Gd O O O Gd O Th O O", "tags": "100011000101101101011011100110011111000111001110001001111000010000000100112112122211122211122211212112212121122112112112212212222112221121122211111111111111111111111", "positions_angstrom": [[1.147, 3.19, 10.152], [8.499, 0.38, 6.266], [6.005, 5.307, 7.858], [9.253, 5.872, 6.8], [8.733, 1.177, 10.315], [6.993, 3.283, 9.579], [2.183, 1.842, 8.046], [8.112, 10.235, 7.709], [0.698, 2.908, 6.126], [1.053, 3.046, 12.898], [9.8, 2.844, 6.973], [2.836, 4.313, 11.802], [0.964, 1.888, 9.188], [5.594, 0.103, 7.239], [4.572, 4.38, 9.789], [9.927, 10.088, 12.196], [1.512, 9.627, 7.715], [6.535, 8.645, 11.113], [10.091, 1.973, 8.31], [8.742, 7.705, 9.46], [4.928, 10.436, 13.255], [7.318, 10.379, 5.254], [7.469, 9.745, 11.738], [4.225, 4.98, 11.257], [6.521, 7.504, 12.262], [7.854, 5.862, 5.968], [1.434, 7.113, 5.951], [8.793, 6.623, 10.668], [2.672, 8.295, 9.678], [1.994, 0.681, 5.686], [9.397, 4.352, 7.339], [3.608, 9.533, 13.582], [9.73, 10.41, 10.632], [1.237, 3.979, 11.573], [2.458, 10.435, 14.271], [3.936, 6.607, 11.298], [5.011, 2.874, 6.051], [5.503, 6.865, 5.75], [4.252, 7.87, 5.758], [7.164, 8.437, 9.469], [4.038, 8.258, 14.427], [0.725, 0.633, 10.221], [9.069, 6.907, 8.064], [4.816, 9.271, 5.042], [9.652, 9.029, 9.739], [6.304, 0.768, 9.652], [7.267, 1.887, 10.457], [2.5, 8.381, 8.107], [2.096, 2.129, 6.442], [8.59, 2.023, 6.243], [3.635, 8.179, 10.946], [5.71, 4.23, 5.47], [5.738, 3.947, 8.734], [9.405, 6.01, 12.112], [9.52, 7.212, 13.164], [5.579, 0.767, 14.534], [8.693, 4.774, 12.925], [1.685, 7.072, 7.571], [0.053, 6.23, 5.833], [9.991, 10.393, 5.96], [1.025, 9.971, 6.185], [6.855, 2.148, 11.938], [6.66, 10.376, 8.421], [6.28, 5.552, 6.257], [3.852, 8.416, 7.225], [5.303, 1.534, 5.169], [3.381, 3.003, 6.016], [5.571, 2.79, 7.595], [1.128, 8.597, 5.356], [0.363, 5.331, 11.63], [5.718, 0.02, 5.616], [2.946, 6.941, 5.266], [8.636, 6.02, 16.17], [9.772, 7.558, 16.904], [6.434, 9.244, 22.138], [3.002, 8.566, 16.777], [3.286, 5.568, 14.865], [6.432, 3.998, 22.139], [1.585, 3.153, 15.63], [8.185, 3.672, 23.95], [8.184, 8.923, 23.951], [4.682, 5.112, 22.433], [2.56, 1.031, 17.806], [10.456, 1.232, 17.427], [9.584, 1.166, 19.362], [9.933, 9.246, 22.134], [1.191, 1.229, 23.898], [8.183, 10.36, 22.424], [1.53, 2.845, 17.722], [2.943, 0.991, 19.821], [6.469, 0.215, 19.324], [9.936, 1.271, 21.943], [4.685, 1.229, 23.897], [2.93, 3.999, 22.14], [8.111, 5.073, 20.358], [5.117, 2.324, 14.381], [4.684, 10.359, 22.425], [8.657, 2.832, 15.263], [1.181, 3.669, 23.958], [4.818, 6.663, 16.998], [2.48, 6.883, 18.852], [6.433, 6.522, 21.948], [2.933, 7.775, 23.529], [8.454, 2.767, 19.615], [2.933, 2.522, 23.525], [8.791, 0.834, 16.056], [9.934, 2.525, 23.526], [6.512, 7.749, 15.314], [6.639, 5.86, 16.551], [1.179, 8.922, 23.952], [1.183, 5.11, 22.432], [9.782, 4.438, 19.467], [6.723, 4.583, 17.993], [2.936, 1.276, 21.937], [0.431, 8.846, 17.982], [2.994, 4.996, 19.602], [4.679, 3.67, 23.953], [6.547, 3.777, 19.746], [5.037, 8.734, 16.503], [9.936, 3.994, 22.139], [8.176, 1.232, 23.895], [1.059, 5.23, 20.313], [1.189, 6.482, 23.901], [1.182, 10.362, 22.424], [10.449, 0.583, 14.932], [2.938, 6.525, 21.945], [2.932, 9.25, 22.143], [9.933, 6.521, 21.948], [8.185, 6.481, 23.903], [0.782, 6.613, 16.036], [2.782, 6.508, 16.671], [6.432, 1.272, 21.939], [4.684, 8.919, 23.951], [6.434, 7.773, 23.53], [9.783, 6.624, 18.764], [2.909, 2.968, 19.436], [9.934, 7.778, 23.527], [4.841, 4.901, 20.28], [4.56, 10.43, 20.25], [6.431, 2.524, 23.523], [8.185, 5.111, 22.43], [4.684, 6.479, 23.907], [5.999, 9.221, 18.125], [8.237, 10.374, 20.299], [7.049, 3.398, 13.61], [8.015, 0.724, 17.907], [9.022, 9.145, 15.876], [5.015, 8.928, 10.596], [5.217, 6.556, 13.788], [0.458, 2.685, 19.521], [5.778, 2.055, 19.167], [8.166, 8.837, 13.67], [6.16, 4.925, 14.958], [1.504, 10.202, 16.47], [5.224, 4.666, 12.466], [0.774, 7.78, 19.919], [3.261, 3.591, 14.23], [10.312, 4.139, 17.49], [1.24, 10.377, 20.229], [2.656, 4.658, 17.624], [0.853, 0.831, 13.12], [7.214, 0.555, 14.61], [10.138, 4.466, 15.272], [2.943, 8.974, 12.172], [4.939, 0.118, 15.85]]}, "structure_after_r2SCAN": {"cell_angstrom": [10.5, 10.5, 29.0], "elements": "O Si O Si O O O O O O Si O Si O O O O Si O Si O O O Si O O Si O O O O Si Si Si O O Si O Si O O O O O O O Si Si Si O Si O Si Si O Si O O O O Si O Si Si O O O O O O Si O O Hf O O O O O O O Hf O O Hf O O Hf Hf Hf Hf O O O O O Hf O O O O O Hf O Hf Hf Hf O Hf O Hf Hf O O O Hf O Hf Hf O O O O Hf O O O O O O Hf O O Hf O O Hf O O Hf Hf O O O Gd O O O Gd O O Gd O Gd O Th Gd O O O Gd O Th O O", "tags": "100011000101101101011011100110011111000111001110001001111000010000000100112112122211122211122211212112212121122112112112212212222112221121122211111111111111111111111", "positions_angstrom": [[1.17, 3.241, 10.073], [8.499, 0.38, 6.266], [6.005, 5.307, 7.858], [9.253, 5.872, 6.8], [8.772, 1.36, 10.361], [7.024, 3.359, 9.544], [2.183, 1.842, 8.046], [8.112, 10.235, 7.709], [0.698, 2.908, 6.126], [0.988, 3.278, 12.787], [9.8, 2.844, 6.973], [2.806, 4.505, 11.667], [0.948, 1.873, 9.206], [5.594, 0.103, 7.239], [4.568, 4.41, 9.754], [9.986, 10.13, 12.259], [1.512, 9.627, 7.715], [6.627, 8.799, 10.975], [10.091, 1.973, 8.31], [8.742, 7.818, 9.372], [5.202, 10.534, 13.122], [7.318, 10.379, 5.254], [7.802, 9.809, 11.389], [4.243, 5.095, 11.192], [6.572, 7.758, 12.185], [7.854, 5.862, 5.968], [1.434, 7.113, 5.951], [8.697, 6.779, 10.603], [2.715, 8.342, 9.663], [1.994, 0.681, 5.686], [9.397, 4.352, 7.339], [3.812, 9.741, 13.473], [9.532, 10.425, 10.729], [1.22, 4.134, 11.432], [2.725, 10.771, 14.071], [4.076, 6.742, 11.206], [5.011, 2.874, 6.051], [5.503, 6.865, 5.75], [4.252, 7.87, 5.758], [7.142, 8.558, 9.292], [4.13, 8.463, 14.358], [0.658, 0.672, 10.279], [9.069, 6.907, 8.064], [4.816, 9.271, 5.042], [9.658, 9.118, 9.676], [6.355, 0.852, 9.6], [7.268, 1.981, 10.439], [2.5, 8.381, 8.107], [2.096, 2.129, 6.442], [8.59, 2.023, 6.243], [3.745, 8.31, 10.881], [5.71, 4.23, 5.47], [5.738, 3.947, 8.734], [9.436, 6.134, 11.958], [9.63, 7.28, 13.06], [5.769, 0.949, 14.399], [8.727, 4.882, 12.692], [1.685, 7.072, 7.571], [0.053, 6.23, 5.833], [9.991, 10.393, 5.96], [1.025, 9.971, 6.185], [6.772, 2.227, 11.89], [6.66, 10.376, 8.421], [6.28, 5.552, 6.257], [3.852, 8.416, 7.225], [5.303, 1.534, 5.169], [3.381, 3.003, 6.016], [5.571, 2.79, 7.595], [1.128, 8.597, 5.356], [0.364, 5.498, 11.354], [5.718, 0.02, 5.616], [2.946, 6.941, 5.266], [8.835, 6.319, 15.974], [9.961, 7.835, 16.755], [6.648, 9.6, 21.875], [3.223, 8.832, 16.692], [3.375, 5.761, 14.698], [6.645, 4.353, 21.877], [1.729, 3.376, 15.464], [8.398, 4.027, 23.688], [8.398, 9.278, 23.688], [4.896, 5.467, 22.17], [2.773, 1.362, 17.592], [10.646, 1.525, 17.24], [9.79, 1.49, 19.16], [10.146, 9.601, 21.872], [1.404, 1.585, 23.635], [8.396, 10.716, 22.162], [1.724, 3.149, 17.537], [3.174, 1.315, 19.593], [6.689, 0.516, 19.114], [10.15, 1.626, 21.681], [4.898, 1.585, 23.634], [3.144, 4.354, 21.877], [8.314, 5.395, 20.116], [5.237, 2.476, 14.277], [4.898, 10.715, 22.163], [8.913, 3.071, 15.131], [1.395, 4.025, 23.695], [4.992, 6.867, 16.708], [2.713, 7.141, 18.63], [6.647, 6.877, 21.685], [3.146, 8.131, 23.267], [8.667, 3.094, 19.374], [3.146, 2.878, 23.262], [9.036, 1.113, 15.894], [10.147, 2.88, 23.263], [6.692, 7.998, 15.154], [6.86, 6.106, 16.376], [1.392, 9.278, 23.689], [1.397, 5.466, 22.17], [9.993, 4.748, 19.279], [6.932, 4.854, 17.801], [3.149, 1.631, 21.675], [0.615, 9.149, 17.787], [3.208, 5.266, 19.4], [4.893, 4.025, 23.691], [6.76, 4.059, 19.558], [5.238, 8.944, 16.413], [10.15, 4.35, 21.876], [8.39, 1.588, 23.632], [1.28, 5.544, 20.079], [1.403, 6.838, 23.639], [1.396, 10.717, 22.162], [10.669, 0.801, 14.744], [3.151, 6.881, 21.683], [3.145, 9.605, 21.88], [10.146, 6.877, 21.685], [8.399, 6.837, 23.64], [0.975, 6.938, 15.857], [2.945, 6.783, 16.5], [6.645, 1.628, 21.676], [4.898, 9.275, 23.688], [6.648, 8.129, 23.267], [10.012, 6.914, 18.573], [3.115, 3.275, 19.218], [10.147, 8.133, 23.264], [5.058, 5.206, 20.034], [4.775, 10.753, 20.012], [6.645, 2.88, 23.26], [8.399, 5.467, 22.168], [4.897, 6.834, 23.644], [6.233, 9.452, 17.987], [8.458, 10.713, 20.073], [7.227, 3.475, 13.588], [8.201, 1.016, 17.705], [9.184, 9.405, 15.724], [5.101, 9.092, 10.467], [5.286, 6.71, 13.718], [0.663, 2.998, 19.31], [5.993, 2.354, 18.944], [8.328, 8.977, 13.631], [6.353, 5.112, 14.831], [1.738, 10.488, 16.286], [5.201, 4.756, 12.417], [1.034, 8.102, 19.715], [3.409, 3.747, 14.072], [10.523, 4.454, 17.299], [1.461, 10.715, 19.986], [2.829, 4.94, 17.417], [1.03, 0.997, 12.872], [7.412, 0.868, 14.452], [10.355, 4.759, 15.1], [3.107, 9.154, 12.089], [5.136, 0.285, 15.704]]}, "run_times": ["melt and quench of 2 cells with the learned potential PET-MAD, 64 runs (165 atoms): 2,091 to 6,829 s each on 4 vCPUs (AMD EPYC, Intel Xeon).", "r²SCAN relaxation in VASP, 128 runs (165 atoms): 1,042 to 4,880 s each on 16 vCPUs (AMD EPYC, Intel Xeon).", "HSE06 single point in VASP, 4 runs (165 atoms): 1,781 to 2,546 s each on 16 vCPUs (AMD EPYC)."]}